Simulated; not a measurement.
{"formula": "Rb3MoF8", "space_group": "Cmc2_1", "property": "relaxed structure and formation energy", "method": {"name": "r²SCAN+U (U = 2.7 eV on Mo)", "program": "dft", "known_error": "On oxides and halides with a U in our tests, it missed measured formation enthalpies by 0.03 eV per atom and volumes by 1% on average. Its competing phases and elements may have used any of our builds. Put on one zero, their energies agreed within 0.13 meV per atom in nine of ten, but about one magnetic run in fifty ended in another state."}, "notes": ["A learned potential took the relaxation's first steps, and DFT finished it. No distortion of lower symmetry was looked for, except any that an order of spins or orbitals brings, so the crystal may be unstable against one.", "The hull is built from a list of measured and predicted phases of these elements, in the same method. Most of those were relaxed by a learned potential and then loosely by DFT, which in a few left the potential's cell as it was.", "The energies of the metals with a U, and of O₂, F₂ and Cl₂, each have a shift that is fitted to measured formation enthalpies.", "In our tests on fluorides of Cr and Co, the method favoured the metal's higher valence by about 0.2 eV per metal atom, which bears on the energy above the hull.", "A label such as Rb1 counts that element's sites, in the structure's order.", "The formation energy is relative to bcc Rb, Mo's fitted energy and F₂'s fitted energy.", "The gap in r²SCAN+U may be too narrow, but a U on Mo or W can also open a gap in a crystal that is really a metal.", "r²SCAN+U can choose the wrong magnetic order, or give one to a crystal that really has none.", "A U can give moments to a compound with one d electron that really has none, as it does the metal SrVO₃, and VO₂, whose ions really pair.", "With a U, an order of the d orbitals can distort a crystal far more than it really does."], "caution": "Some of these results are doubtful; see the notes after them.", "structure": {"cell": {"a": 8.614, "b": 14.666, "c": 6.538}, "sites": [["Rb", "4a", 0, 0.1581, 0], ["Rb", "8b", 0.2318, 0.0782, 0.4963], ["Mo", "4a", 0, 0.3369, 0.5036], ["F", "4a", 0, 0.0004, 0.7426], ["F", "4a", 0, 0.2075, 0.4267], ["F", "4a", 0, 0.3401, 0.2072], ["F", "4a", 0, 0.4411, 0.6866], ["F", "8b", 0.144, 0.2838, 0.6995], ["F", "8b", 0.1952, 0.3942, 0.4234]], "relaxed_in": "r²SCAN+U (U = 2.7 eV on Mo)", "before_relaxation": {"source": "a guess, made by putting other elements into another crystal's structure, and relaxing or resizing it with learned potentials", "space_group": "P6_3mc", "cell": {"a": 8.56, "c": 6.567}, "sites": [["Rb", "6c", 0.1556, 0.8444, 0], ["Mo", "2b", "1/3", "2/3", 0.4946], ["F", "2a", 0, 0, 0.2533], ["F", "2b", "1/3", "2/3", 0.7901], ["F", "6c", 0.2066, 0.7934, 0.5712], ["F", "6c", 0.4331, 0.5669, 0.3013]]}}, "values": {"formation_energy_eV_per_atom": -2.935, "energy_above_hull_meV_per_atom": 0, "band_gap_eV": 1.73, "gap_is_direct": false, "least_direct_gap_eV": 1.76, "density_g_per_cm3": 4.06, "volume_Å3_per_atom": 17.21, "magnetic_order": "ferromagnetic", "kind_of_order_is_decided_in_this_method": false, "net_moment_μB_per_formula_unit": 1.0, "dimensions_of_bonding": 3, "is_polar": true, "nearest_neighbours_Å": {"Mo–F": 1.94, "Rb–F": 2.78}, "neighbours": {"Rb1": "10 F (8 at 2.78 to 2.99 and 2 at 3.44 Å) [1 more F at 3.82 Å]", "Rb2": "10 F at 2.79 to 3.38 Å [1 more F at 3.82 Å]", "Mo": "7 F (2 at 1.94, 4 at 1.95 and 1 at 1.96 Å)", "F1": "6 Rb (3 at 2.81, 2 at 2.84 and 1 at 2.86 Å)", "F2, F3 and F6": "1 Mo at 1.94 to 1.96 Å and 3 Rb at 2.78 to 2.99 Å", "F4": "1 Mo at 1.94 Å and 4 Rb (2 at 3.09 and 2 at 3.31 Å)", "F5": "1 Mo at 1.95 Å and 4 Rb (2 at 2.97 to 3.00 and 2 at 3.38 to 3.44 Å)"}, "shortest_distances_of_other_pairs_Å": {"Rb–Rb": 3.99}, "lowest_mixture_of_other_formulas": [{"formula": "Rb2MoF7", "space_group": "Pmmn", "share_of_atoms": 0.833, "formation_energy_eV_per_atom": -2.928, "structure_is_by_analogy": true}, {"formula": "RbF", "space_group": "Fm-3m", "share_of_atoms": 0.167, "formation_energy_eV_per_atom": -2.881, "structure_is_from": "the Materials Project"}], "energy_above_that_mixture_meV_per_atom": -15}, "notes_on_the_results": {"notes": ["The lowest orders that were compared lie within 1 meV per magnetic atom of each other, so in this method the crystal would order only below about 10 K, if at all, unless other pairs of spins couple more strongly.", "The crystal's relaxation began in space group P6_3mc with 24 atoms in the primitive cell, and didn't keep that symmetry.", "No other structure of this formula was found to lie lower.", "The magnetic order is undecided, since the lowest states are too close to rank with confidence.", "Occupations of the d shells' natural orbitals, out of 1 for each spin, with U = 2.7 eV on Mo: Mo, majority 0.97, 0.33 × 2, 0.30, 0.27 and minority 0.31 × 2, 0.29, 0.24, 0.19.", "The electrons with a U may settle in several states, and this is the lowest that a search found in this cell. The orbitals with a U have less symmetry than the starting structure, and the atoms were free to follow.", "The band gap is indirect, from the zone-boundary point k = (0, 1, 0) to the zone-boundary point k = (0, 0, 0.5). Both edges of the gap belong to the majority spin. The least direct gap within one spin lies at the zone-boundary point k = (0, 1, 0). Here k is in the reciprocal axes of the conventional cell."]}, "run_times": {"relaxation_and_ground_state": ["The learned potential PET-MAD, first guess at the structure, which DFT may not use (24 atoms): 11 s on 4 vCPUs (AMD EPYC).", "r²SCAN+U single point (24 atoms, 36 k-points, spin-polarised): 48 s on 4 vCPUs (AMD EPYC).", "r²SCAN+U search for the lowest filling of the orbitals, 3 runs (24 atoms, spin-polarised, light settings): from 17 s (9 k-points) to 10 min (12 k-points) on 4 vCPUs, summing to 13 min.", "r²SCAN+U single point, 13 runs (24 atoms): from 11 s (24 k-points, light settings) to 80 s (36 k-points, spin-polarised) on 4 vCPUs, summing to 6.5 min.", "r²SCAN+U single point, 6 runs (spin-polarised, light settings): from 13 s (24 atoms, 48 k-points) to 41 s (48 atoms, 24 k-points) on 16 vCPUs, summing to 2.8 min.", "r²SCAN+U relaxation, 5 runs (24 atoms, spin-polarised): from 22 s (36 k-points, 6 steps) to 43 s (24 k-points, 8 steps) on 16 vCPUs, summing to 2.5 min.", "r²SCAN+U single point with band energies, 2 runs (24 atoms, 90 k-points, spin-polarised): 34 s (bands at 52 k-points) and 39 s (bands at 29 k-points) on 16 vCPUs.", "Together these used 3.1 vCPU-hours."]}}